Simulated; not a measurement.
{"formula": "CsTbGeBr6", "space_group": "P312", "property": "band gap", "method": {"name": "HSE06, without phonons or spin–orbit coupling", "program": "our DFT code"}, "notes": ["HSE06's band edges were sought on its k-mesh, at points where the ground state's bands lie at or near their edges, and where its own levels pointed to a narrower gap. So a place that symmetry doesn't fix is usually taken from those bands, and is only rough.", "Real 4f levels can lie within the gap, and absorb light below it.", "Coordinates of k are in the reciprocal axes of the conventional cell.", "The remaining notes are on the crystal's structure and ground state.", "Tb is calculated as trivalent, with its 4f electrons held in the core, so their moment and levels are left out. Its PAW file is pslibrary's, regenerated with an added f projector that was set by agreement with VASP."], "structure": {"cell": {"a": 7.239, "c": 7.882}, "sites": [["Cs", "1a", 0, 0, 0], ["Tb", "1d", "1/3", "2/3", 0.5], ["Ge", "1f", "2/3", "1/3", 0.5], ["Br", "6l", -0.0006, 0.3723, 0.2944]], "relaxed_in": "r²SCAN+rVV10", "starting_structure": "a calculated one from the Alexandria database"}, "values": {"band_gap_eV": 4.43, "gap_type": "indirect, but nearly direct", "valence_top_at": "near k = (0.67, −0.33, 0.49)", "conduction_bottom_at": "near k = (0.67, −0.33, 0.25)", "least_direct_gap_eV": 4.44, "least_direct_gap_at": "near k = (0.67, −0.33, 0.28)"}, "ground_state": {"method": "r²SCAN+rVV10", "program": "our DFT code", "energy_above_hull_meV_per_atom": 50, "band_gap_eV": 3.84, "magnetic_order_without_4f_moments": "none"}, "notes_on_the_results": {"notes": ["At their nearest, the two edges' k-points lie 0.19 Å⁻¹ apart."], "on_the_method": {"known_error": "In our tests on ten ionic halides to which it gave 4 to 6 eV, HSE06 was 1.1 to 2.6 eV narrower than the measured band gap."}}, "run_times": {"this_property": ["Our DFT code, HSE06 single point with band energies (9 atoms, 3×3×3 k-mesh, bands at 6 k-points): 1.9 min on 16 vCPUs (Intel Xeon)."]}}